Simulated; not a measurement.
{"formula": "NbMn2", "space_group": "P6_3/mmc", "property": "magnetic ground state among collinear orders", "method": {"name": "r²SCAN", "program": "dft", "known_error": "On metals of V to Ni other than oxides and halides in our tests, it told rightly whether a magnet has a net moment or is an antiferromagnet in 82 of 96, made strong magnets' net moments 14% too large on average, and gave moments to 13 of 22 that have no magnetic order. Its competing phases and elements may have used one too. Put on one zero, their energies agreed within 0.13 meV per atom in nine of ten, but about one magnetic run in fifty ended in another state."}, "notes": ["The moments are spins alone, and a site's is that within a sphere whose radius is about 0.4 of its atom's shortest bond.", "A label such as Mn1 counts that element's sites, in the structure's order.", "r²SCAN can give a metal moments that are too large, or that the real one lacks, and can choose the wrong order."], "caution": "Some of these results are doubtful; see the notes after them.", "structure": {"cell": {"a": 5.028, "c": 8.046}, "sites": [["Nb", "4f", "1/3", "2/3", 0.069], ["Mn", "2a", 0, 0, 0], ["Mn", "6h", 0.8282, 0.6564, 0.25]], "relaxed_in": "r²SCAN", "starting_structure": "a calculated one from the Materials Project"}, "values": {"magnetic_order": "antiferromagnetic", "kind_of_order_is_decided_in_this_method": true, "net_moment_μB_per_formula_unit": 0.0, "site_moments_μB": {"Mn1": [2.9, -2.9], "Mn2": [2.98, -2.98]}, "list_of_orders": [{"order": "the ground state's order (spins opposed in 2/3 of the Mn2–Mn2 pairs at 2.45 Å, all of the Mn1–Mn2 pairs at 2.46 Å and none of the Mn2–Mn2 pairs at 4.21 Å)", "energy_meV_per_magnetic_atom": -47}, {"order": "spins opposed in 2/3 of the Mn2–Mn2 pairs at 2.45 Å, 2/3 of the Mn1–Mn2 pairs at 2.46 Å and 1/3 of the Mn2–Mn2 pairs at 4.21 Å", "energy_meV_per_magnetic_atom": -0.3}, {"order": "spins opposed in none of the Mn2–Mn2 pairs at 2.45 Å, all of the Mn1–Mn2 pairs at 2.46 Å and none of the Mn2–Mn2 pairs at 4.21 Å", "energy_meV_per_magnetic_atom": 0}]}, "measured": ["Measurements find no magnetic order, down to 3 K, from the magnetic susceptibility, on a polycrystal (Yan et al., Journal of Alloys and Compounds, 2021)."], "ground_state": {"method": "r²SCAN", "program": "dft", "energy_above_hull_meV_per_atom": 0}, "notes_on_the_results": {"notes": ["By their coarse meshes of k-points, the list's energies can be several meV off.", "Spins are opposed in 2/3 of the Mn2–Mn2 pairs at 2.44 Å and in all of the Mn1–Mn2 pairs at 2.51 Å.", "This is the lowest state found from 31 collinear starts. The list's distances and energies, per Mn, are from rougher runs with fewer k-points, on the structure relaxed from parallel spins. With the two compared states relaxed and with the full k-points, this state lies 92 meV per Mn below the state that parallel spins led to. Some spins of a parallel start turned over by themselves, so there is no relaxed parallel state to compare with. The list leaves out further states, from +0.2 up.", "By our own fit to the orders' energies, the couplings compete. So a non-collinear order, which this search leaves out, may be lower.", "In its magnetic order, a distortion strains the crystal by up to 1.3% and shifts atoms by up to 0.08 Å, which is averaged out in the structure that is given."]}}